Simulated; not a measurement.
{"formula": "Ac2MgMnO6", "space_group": "Fm-3m", "property": "band gap", "method": {"name": "HSE06, without phonons or spin–orbit coupling, but for the values that name the coupling", "program": "dft", "known_error": "In our tests on 44 magnetic insulators of 3d metals, HSE06 missed the measured gap, mostly an edge of absorption, by 0.7 eV on average, and was usually too wide."}, "notes": ["Whether the gap is direct is judged in the zone of the magnetic cell, which is twice as large as the crystal's primitive cell and folds its bands.", "Excitations within a partly filled d shell can absorb light far below this gap.", "That is with the moments along c, and is only an estimate, since a magnet's band edges may be other states in the two methods.", "The remaining notes are on the crystal's structure and ground state.", "r²SCAN+U can choose the wrong magnetic order, or give one to a crystal that really has none."], "values": {"band_gap_eV": 3.88, "gap_type": "indirect", "least_direct_gap_eV": 4.01, "band_gap_with_spin_orbit_eV": 3.78, "sizes_of_the_largest_moments_within_atomic_spheres_μB": {"Mn": 2.59}}, "structure": {"cell": {"a": 7.863}, "sites": [["Mg", "4a", 0, 0, 0], ["Mn", "4b", 0.5, 0.5, 0.5], ["Ac", "8c", 0.25, 0.25, 0.25], ["O", "24e", 0.2586, 0, 0]], "relaxed_in": "r²SCAN+U (U = 1.7 eV on Mn)", "starting_structure": "a calculated one from the Alexandria database"}, "ground_state": {"method": "r²SCAN+U", "program": "dft", "energy_above_hull_meV_per_atom": 0, "band_gap_eV": 2.8, "band_gap_with_spin_orbit_eV": 2.69, "magnetic_order": "antiferromagnetic"}, "notes_on_the_results": {"notes": ["The gap with spin–orbit coupling is HSE06's, less the 0.10 eV that the coupling takes from the gap in r²SCAN+U on this structure."]}, "run_times": {"this_property": ["HSE06 single point with band energies (20 atoms, 32 k-points, bands at 1 k-point, spin-polarised): 32 s on 32 vCPUs (AMD EPYC)."]}}